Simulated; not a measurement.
{"formula": "CH10AlFN2O6P2", "space_group": "Cmcm", "property": "orbital make-up of the electronic states", "method": {"name": "r²SCAN+rVV10, with Löwdin's projections of the states", "program": "our DFT code", "known_error": "In our tests on 61 crystals, our DFT code and VASP agreed within 0.05 eV on a centre and 1 point on a share nine times in ten, but another choice of orbitals often changes a share by 10 to 60% of itself, and typically moves a centre by 0.1 eV, or by 0.3 for an early metal's d and 0.7 for a metal's p."}, "notes": ["Our DFT code projects the states on free atoms' orbitals, made orthogonal by Löwdin's method, and our own script averages over energy, so counts and shares are approximate.", "A shell's centre is the mean energy of the middle 80% of its filled states, over all its element's atoms, and its marks are the means around their 10% and 90% points. Its count includes its share of the bonds, so a formally empty shell has one too.", "What a shell has below the lowest energy that is counted, as in the 2s bands of N, O and F, is left out, so its count can be short.", "Energies are from the valence-band top, and states are counted down to −12 eV. A shell may have gaps between its marks, so its centre is a mean and needn't be a level. Weight in a distant band can pull a mark far out, and the centre too.", "The shares of the highest filled and the lowest empty state are means over any states that are degenerate with them. Those within 0.3 eV can differ, since a flatter band nearby can outweigh that state.", "The remaining notes are on the crystal's structure and ground state.", "The gap in r²SCAN+rVV10 is typically 20 to 30% too narrow, by our tests."], "caution": "Some of these results are doubtful; see the notes after them.", "structure": {"cell": {"a": 16.613, "b": 7.374, "c": 7}, "sites": [["N", "8g", 0.1782, 0.238, 0.25], ["H", "8f", 0, 0.5167, 0.6261], ["H", "8g", 0.1764, 0.3792, 0.25], ["H", "8g", 0.2373, 0.1919, 0.25], ["H", "16h", 0.1477, 0.1944, 0.1301], ["Al", "4a", 0, 0, 0], ["C", "4c", 0, 0.5726, 0.25], ["P", "8g", 0.0885, 0.7166, 0.25], ["O", "8g", 0.1652, 0.6086, 0.25], ["O", "16h", 0.0807, 0.1639, 0.5701], ["F", "4c", 0, 0.0935, 0.25]], "relaxed_in": "r²SCAN+rVV10", "starting_structure": "a measured one from the Crystallography Open Database"}, "values": {"filled_shells": {"N 2p": {"electrons_per_atom": 4.3, "centre_eV": -6.02, "lower_mark_eV": -6.7, "upper_mark_eV": -2.9}, "H 1s": {"electrons_per_atom": 0.5, "centre_eV": -5.99, "lower_mark_eV": -7.0, "upper_mark_eV": -3.3}, "Al 3p": {"electrons_per_atom": 0.7, "centre_eV": -4.9, "lower_mark_eV": -7.5, "upper_mark_eV": -1.9}, "C 2p": {"electrons_per_atom": 3.6, "centre_eV": -3.53, "lower_mark_eV": -6.3, "upper_mark_eV": -0.4}, "P 3p": {"electrons_per_atom": 1.2, "centre_eV": -4.48, "lower_mark_eV": -6.3, "upper_mark_eV": -2.1}, "O 2p": {"electrons_per_atom": 5.1, "centre_eV": -2.16, "lower_mark_eV": -6.2, "upper_mark_eV": -0.3}, "F 2p": {"electrons_per_atom": 5.7, "centre_eV": -3.49, "lower_mark_eV": -5.5, "upper_mark_eV": -1.8}}, "shares_within_0.3_eV_of_the_valence_band_top_percent": {"O 2p": 83, "C 2p": 9, "N 2p": 3, "F 2p": 1, "the rest": 3}, "shares_within_0.3_eV_of_the_conduction_band_bottom_percent": {"H 1s": 39, "P 3p": 3, "O 2p": 1, "Al 3p": 1, "the rest": 55}, "shares_of_the_highest_filled_state_percent": {"O 2p": 66, "C 2p": 24, "N 2p": 5, "the rest": 4}, "shares_of_the_lowest_empty_state_percent": {"H 1s": 40, "P 3p": 2, "the rest": 57}}, "ground_state": {"method": "r²SCAN+rVV10", "program": "our DFT code", "energy_above_hull_meV_per_atom": 0, "magnetic_order": "none"}, "notes_on_the_results": {"notes": ["The rest of the states lies in shells that aren't named, such as most elements' outer s, or in no orbital, as between the atoms. At the conduction-band bottom it is so large that the named shells are a poor description."]}, "run_times": {"this_property": ["Our DFT code, r²SCAN+rVV10 single point with density of states (46 atoms, 4×4×4 k-mesh, 648-point k-mesh for the density of states): 48 s on 16 vCPUs (AMD EPYC)."]}}